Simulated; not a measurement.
{"formula": "YPu2F8", "space_group": "C2/m", "property": "band gap", "method": {"name": "HSE06, without phonons or spin–orbit coupling", "program": "dft"}, "notes": ["HSE06 exaggerates a metal's splitting of the spins, and can make a half-metal of one that really has no such gap, or no moments.", "The calculation keeps the crystal's symmetry, so it could miss a gap that needs orbitals or charges to order, or atoms to pair.", "The remaining notes are on the crystal's structure and ground state.", "A partly filled 5f shell has several states in r²SCAN, and a calculation can end in one that is up to 0.1 eV per atom above the lowest, with another gap and another ranking of the magnetic orders. In our tests, r²SCAN's volumes for metals with moments on plutonium ran from 6% too small to 10% too large.", "The ground state's moments on plutonium are the spins alone, without the orbital moments that spin–orbit coupling brings. The real moments on plutonium, and their order, may be quite different, and in many such metals they vanish.", "Without a U, r²SCAN can turn an insulating oxide or halide with moments into a metal.", "r²SCAN can give a metal moments that are too large, or that the real one lacks, and can choose the wrong order."], "caution": "Some of these results are doubtful; see the notes after them.", "structure": {"cell": {"a": 12.929, "b": 3.99, "c": 7.368, "beta": 102.48}, "sites": [["Y", "2a", 0, 0, 0], ["Pu", "4i", 0.2349, 0, 0.7332], ["F", "4i", 0.0554, 0, 0.745], ["F", "4i", 0.1927, 0, 0.0735], ["F", "4i", 0.3067, 0, 0.447], ["F", "4i", 0.4249, 0, 0.8684]], "relaxed_in": "r²SCAN", "starting_structure": "a calculated one from the Alexandria database"}, "values": {"band_gap_eV": 0.0, "gap_of_one_spin_eV": 8.98}, "ground_state": {"method": "r²SCAN", "program": "dft", "energy_above_hull_meV_per_atom": 105, "band_gap_eV": 0.0, "band_gap_with_spin_orbit_eV": 0.0, "magnetic_order": "ferromagnetic", "kind_of_order_is_decided_in_this_method": false}, "notes_on_the_results": {"notes": ["It is a half-metal in HSE06: the minority spin has a gap of 8.98 eV, with the Fermi level about 7.9 eV above the gap's lower edge.", "In r²SCAN it is a half-metal too.", "The remaining notes are on the crystal's structure and ground state.", "The magnetic order is undecided, since the lowest states are too close to rank with confidence.", "The ground state's Fermi level lies about 0.1 eV above a gap of about 0.3 eV, with 1 electron between them for every 11 atoms, and about 0.2 eV below a gap of about 0.4 eV, with 1 hole between them for every 11 atoms. DFT can miss strong correlation in the 5f bands of plutonium, so the real states at the Fermi level may be quite different."], "on_the_method": {"known_error": "In our tests HSE06 and r²SCAN disagreed on which magnets are half-metals, as on Co₂MnSi and Co₂FeSi, and we have no test of one spin's gap against measurement."}}, "run_times": {"this_property": ["HSE06 single point with band energies, 2 runs (11 atoms, 96 k-points, bands at 6 k-points, spin-polarised): 54 min to 4.5 h each on 16 vCPUs.", "PBEsol+U single point, 3 runs (11 atoms, 16 k-points, spin-polarised): 11 to 15 s each on 4 vCPUs (Intel Xeon), summing to 39 s.", "PBEsol+U search for the lowest filling of the orbitals (11 atoms, 16 k-points, spin-polarised, light settings): 64 s on 4 vCPUs (Intel Xeon).", "Together these used 86 vCPU-hours."]}}